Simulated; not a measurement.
{"formula": "C19H16N2OS", "space_group": "P1", "property": "band gap", "method": {"name": "HSE06, without phonons or spin–orbit coupling, but for the values that name the coupling", "program": "dft", "known_error": ""}, "notes": ["Coordinates of k are in the reciprocal axes of the conventional cell."], "values": {"band_gap_eV": 2.82, "gap_type": "indirect", "valence_top_at": "zone-boundary point k = (0.5, 0, 0.5)", "conduction_bottom_at": "zone-boundary point k = (0, 0, 0.5)", "least_direct_gap_eV": 2.91, "least_direct_gap_at": "zone-boundary point k = (0, 0.5, 0)", "band_gap_with_spin_orbit_eV": 2.82}, "structure": {"cell": {"a": 4.389, "b": 6.881, "c": 12.756, "alpha": 76.65, "beta": 87.67, "gamma": 85.85}, "sites": [["C", "1a", 0, 0, 0], ["C", "1a", 0.002, 0.238, 0.3586], ["C", "1a", 0.1258, 0.6887, 0.945], ["C", "1a", 0.151, 0.8077, 0.0219], ["C", "1a", 0.2776, 0.496, 0.963], ["C", "1a", 0.3244, 0.7298, 0.1148], ["C", "1a", 0.4447, 0.425, 0.0542], ["C", "1a", 0.4684, 0.5419, 0.1308], ["C", "1a", 0.4999, 0.7127, 0.4285], ["C", "1a", 0.513, 0.6737, 0.5519], ["C", "1a", 0.5353, 0.8848, 0.5731], ["C", "1a", 0.6356, 0.9963, 0.7381], ["C", "1a", 0.6772, 0.896, 0.3902], ["C", "1a", 0.7048, 0.9932, 0.4736], ["C", "1a", 0.8106, 0.9713, 0.2898], ["C", "1a", 0.8155, 0.9339, 0.839], ["C", "1a", 0.8311, 0.0637, 0.9093], ["C", "1a", 0.8664, 0.1637, 0.4592], ["C", "1a", 0.9732, 0.1428, 0.2746], ["H", "1a", 0.0231, 0.097, 0.0548], ["H", "1a", 0.0829, 0.2029, 0.1974], ["H", "1a", 0.1338, 0.3693, 0.346], ["H", "1a", 0.258, 0.4089, 0.9029], ["H", "1a", 0.2619, 0.743, 0.4035], ["H", "1a", 0.3404, 0.8209, 0.1732], ["H", "1a", 0.3071, 0.9588, 0.5774], ["H", "1a", 0.3124, 0.6018, 0.5919], ["H", "1a", 0.5599, 0.2767, 0.0687], ["H", "1a", 0.5947, 0.5824, 0.3999], ["H", "1a", 0.6016, 0.4815, 0.2021], ["H", "1a", 0.7209, 0.4311, 0.6349], ["H", "1a", 0.715, 0.2111, 0.8884], ["H", "1a", 0.7953, 0.895, 0.2247], ["H", "1a", 0.8255, 0.7483, 0.7002], ["H", "1a", 0.8924, 0.2369, 0.5246], ["O", "1a", 0.7849, 0.5567, 0.5895], ["N", "1a", 0.6814, 0.8716, 0.6736], ["N", "1a", 0.9594, 0.7548, 0.8552], ["S", "1a", 0.3965, 0.2024, 0.7127]], "relaxed_in": "r²SCAN+rVV10", "starting_structure": "a measured one from the Crystallography Open Database"}, "ground_state": {"method": "r²SCAN+rVV10", "program": "dft", "energy_above_hull_meV_per_atom": 185, "band_gap_eV": 2.01, "magnetic_order": "none"}, "notes_on_the_results": {"notes": ["Spin–orbit coupling doesn't change the gap in r²SCAN on this structure, and so is taken not to change HSE06's."]}, "run_times": {"this_property": ["HSE06 single point with band energies (39 atoms, 30 k-points, bands at 7 k-points): 45 s on 16 vCPUs (AMD EPYC).", "r²SCAN single point, 2 runs (39 atoms): 6 s (30 k-points) and 14 s (120 k-points) on 16 vCPUs (AMD EPYC).", "r²SCAN single point with band energies, 2 runs (39 atoms, 30 k-points): 15 s (bands at 47 k-points) and 22 s (bands at 111 k-points) on 16 vCPUs (AMD EPYC).", "r²SCAN+SOC single point with band energies (39 atoms, 30 k-points, with a search for the band edges over many further k-points): 94 s on 16 vCPUs (AMD EPYC).", "Together these used 52 vCPU-minutes.", "Of these, the runs added for a study of the band edges with spin–orbit coupling (methods run: r²SCAN, r²SCAN+SOC) used 40 vCPU-minutes.", "A calculation may also rest on runs that weren't added for it."]}}